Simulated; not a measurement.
{"formula": "MnNi5", "space_group": "Amm2", "property": "electric field gradients and quadrupole couplings", "method": {"name": "r²SCAN", "program": "our DFT code", "known_error": "In our tests on 74 crystals, none a known magnet or with a U, 83 quadrupole couplings lay typically 10% from the measured ones, but small ones can be far off, and in four salts with nearly degenerate d orbitals Fe's Mössbauer splittings were mostly 1.6 to 3 times too large."}, "notes": ["The gradients are for atoms at rest. Vzz is the tensor's principal value of largest size. A coupling is the size of eQVzz/h, for the isotope's tabulated quadrupole moment Q (Stone, IAEA, INDC(NDS)-0833, 2021). A site's number counts its element's sites in the structure's order.", "The gradients are those of the magnetic state, whose order, uneven filling of the orbitals or slight distortion can give a site a gradient or an asymmetry that the structure's symmetry forbids. Where it makes a site's atoms differ, the largest is given. An NQR line leaves out the hyperfine field of that order, which would split it.", "The remaining notes are on the crystal's structure and ground state.", "r²SCAN can give a metal moments that are too large, or that the real one lacks, and can choose the wrong order."], "caution": "Some of these results are doubtful; see the notes after them.", "structure": {"cell": {"a": 4.048, "b": 2.542, "c": 12.86}, "sites": [["Mn", "2a", 0, 0, 0], ["Ni", "2a", 0, 0, 0.3315], ["Ni", "2a", 0, 0, 0.6689], ["Ni", "2b", 0.5, 0, 0.1163], ["Ni", "2b", 0.5, 0, 0.444], ["Ni", "2b", 0.5, 0, 0.782]], "relaxed_in": "r²SCAN", "starting_structure": "a calculated one from the Alexandria database"}, "values": {"sites": {"Mn": {"Vzz_1e21_V_per_m2": 0.54, "asymmetry": 0.09, "Vzz_axis": "along b (towards a neighbouring Mn)", "isotope": "55Mn", "quadrupole_coupling_size_MHz": 4.34, "highest_NQR_line_MHz": 1.3}, "Ni1": {"Vzz_1e21_V_per_m2": 1.37, "asymmetry": 0.41, "isotope": "61Ni", "quadrupole_coupling_size_MHz": 5.35, "highest_NQR_line_MHz": 2.75}, "Ni2": {"Vzz_1e21_V_per_m2": 1.6, "asymmetry": 0.13, "isotope": "61Ni", "quadrupole_coupling_size_MHz": 6.26, "highest_NQR_line_MHz": 3.14}, "Ni3": {"Vzz_1e21_V_per_m2": -0.81, "asymmetry": 0.94, "isotope": "61Ni", "quadrupole_coupling_size_MHz": 3.18, "highest_NQR_line_MHz": 1.81}, "Ni4": {"Vzz_1e21_V_per_m2": 3.65, "asymmetry": 0.56, "isotope": "61Ni", "quadrupole_coupling_size_MHz": 14.3, "highest_NQR_line_MHz": 7.51}, "Ni5": {"Vzz_1e21_V_per_m2": 0.73, "asymmetry": 0.78, "isotope": "61Ni", "quadrupole_coupling_size_MHz": 2.86, "highest_NQR_line_MHz": 1.57}}}, "ground_state": {"method": "r²SCAN", "program": "our DFT code", "energy_above_hull_meV_per_atom": 87, "magnetic_order": "ferromagnetic"}, "notes_on_the_results": {"notes": ["By Löwdin's projections, Mn's d orbitals hold 5.73 electrons, and dxy + dx²−y² − (dxz + dyz)/2 − dz² is 0.00, with z along the axis of Vzz. These counts move charge from anions to cations, so they compare only between sites with like neighbours, and to about 0.03 electron. A positive imbalance makes Vzz more positive, but uneven p orbitals, which aren't counted, often outweigh it.", "The gradient at Ni1, Ni2, Ni3, Ni4 and Ni5 is less sure than the known error says. In our repeats of gradients over 0.3 × 10²¹ V/m² that passed our other checks, our DFT code's and VASP's sizes differed by over a quarter at 17 of 48 sites of Ni and 12 of 44 of Ir, against 4% of all others.", "At Ni1, Ni2, Ni3, Ni4 and Ni5, a coarser mesh of k-points may change the gradient by up to a quarter, or by 0.04 × 10²¹ V/m² where it is small.", "Where the asymmetry is near 1, Vzz's sign and axis say little.", "The remaining notes are on the crystal's structure and ground state.", "Another structure of this formula, one from Alexandria in space group Cmmm, lies 81 meV per atom below the crystal."]}, "run_times": {"this_property": ["Our DFT code, r²SCAN single point with electric field gradients, 2 runs (6 atoms, spin-polarised): 1.7 min (2,880 k-points) and 2.9 min (6,500 k-points) on 16 vCPUs (AMD EPYC).", "Our DFT code, r²SCAN single point (6 atoms, 1,280 k-points, spin-polarised): 2.7 min on 4 vCPUs (AMD EPYC).", "Together these used 84 vCPU-minutes."]}}